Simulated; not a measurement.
{"formula": "MgSiN2", "space_group": "Pna2_1", "property": "electric field gradients and quadrupole couplings", "method": {"name": "r²SCAN", "program": "dft", "known_error": "In our tests on 74 crystals, 83 quadrupole couplings of various elements lay typically 10% from the measured ones, and within 25% four times in five, though small ones can be far off."}, "notes": ["The gradients are for atoms at rest. Vzz is the tensor's principal value of largest size. A coupling is the size of eQVzz/h, for the isotope's tabulated quadrupole moment Q (Stone, IAEA, INDC(NDS)-0833, 2021). A site's number counts its element's sites in the structure's order.", "The remaining notes are on the crystal's structure and ground state.", "The gap in r²SCAN is typically 20 to 30% too narrow, by our tests."], "caution": "Some of these results are doubtful; see the notes after them.", "structure": {"cell": {"a": 5.271, "b": 6.454, "c": 4.985}, "sites": [["Mg", "4a", 0.0846, 0.1228, 0], ["Si", "4a", 0.0701, 0.6255, 0.0124], ["N", "4a", 0.0484, 0.5953, 0.3594], ["N", "4a", 0.1094, 0.1557, 0.423]], "relaxed_in": "r²SCAN", "starting_structure": "a calculated one from the Materials Project"}, "values": {"sites": {"Mg": {"Vzz_1e21_V_per_m2": -0.97, "asymmetry": 0.81, "isotope": "25Mg", "quadrupole_coupling_size_MHz": 4.68, "highest_NQR_line_MHz": 1.28}, "Si": {"Vzz_1e21_V_per_m2": 0.31, "asymmetry": 0.69}, "N1": {"Vzz_1e21_V_per_m2": 2.43, "asymmetry": 0.72, "Vzz_axis": "at 26° to its shortest bond (to Si)", "isotope": "14N", "quadrupole_coupling_size_MHz": 1.2, "highest_NQR_line_MHz": 1.12}, "N2": {"Vzz_1e21_V_per_m2": 2.33, "asymmetry": 0.43, "Vzz_axis": "at 24° to its shortest bond (to Si)", "isotope": "14N", "quadrupole_coupling_size_MHz": 1.15, "highest_NQR_line_MHz": 0.99}}}, "ground_state": {"method": "r²SCAN", "program": "dft", "energy_above_hull_meV_per_atom": 0, "magnetic_order": "none"}, "notes_on_the_results": {"notes": ["By Löwdin's projections, N1's p orbital along the axis of Vzz holds 1.45 electrons, and the two across it 1.67 each on average; N2's p orbital along the axis of Vzz holds 1.45 electrons, and the two across it 1.66 each on average. These counts move charge from anions to cations, so they compare only between sites with like neighbours, and to about 0.03 electron. They can explain a change of tens of percent in a gradient, but no smaller one.", "Where the asymmetry is near 1, Vzz's sign and axis say little.", "The remaining notes are on the crystal's structure and ground state.", "Learned potentials relaxed some other structures of this formula and put them higher, and DFT didn't calculate them, so one may still be lower."]}, "run_times": {"this_property": ["r²SCAN single point with electric field gradients (16 atoms, 240 k-points): 8 s on 4 vCPUs (AMD EPYC).", "r²SCAN single point (16 atoms, 240 k-points): 13 s on 4 vCPUs (AMD EPYC).", "Together these used 84 vCPU-seconds."]}}